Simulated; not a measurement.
{"formula": "TbNi2B2", "space_group": "C2/c", "property": "electric field gradients and quadrupole couplings", "method": {"name": "r²SCAN", "program": "our DFT code", "known_error": "In our tests on 74 crystals, 83 quadrupole couplings of various elements lay typically 10% from the measured ones, and within 25% four times in five, though small ones can be far off."}, "notes": ["The gradients are for atoms at rest. Vzz is the tensor's principal value of largest size. A coupling is the size of eQVzz/h, for the isotope's tabulated quadrupole moment Q (Stone, IAEA, INDC(NDS)-0833, 2021).", "The gradient at Ni is less sure than the known error says. In our repeats of gradients over 0.3 × 10²¹ V/m² that passed our other checks, our DFT code's and VASP's sizes differed by over a quarter at 17 of 48 sites of Ni and 12 of 44 of Ir, against 4% of all others.", "In our tests on five metals of lanthanides with 4f in the core, each relaxed in both codes, our DFT code's and VASP's gradients at atoms other than the lanthanide and Pt differed by up to a quarter, and small ones and their asymmetries by more.", "Any hyperfine field from the 4f moments of Tb is left out.", "The remaining notes are on the crystal's structure and ground state.", "Tb is calculated as trivalent, with its 4f electrons held in the core, so their moment and levels are left out. Its PAW file is pslibrary's, regenerated with an added f projector that was set by agreement with VASP."], "caution": "Some of these results are doubtful; see the notes after them.", "structure": {"cell": {"a": 8.383, "b": 5.29, "c": 6.795, "beta": 126.95}, "sites": [["Tb", "4e", 0, 0.1199, 0.25], ["Ni", "8f", 0.1248, 0.4056, 0.7001], ["B", "8f", 0.1711, 0.3258, 0.0265]], "relaxed_in": "r²SCAN", "starting_structure": "a measured one from the Crystallography Open Database"}, "values": {"sites": {"Tb": {"Vzz_1e21_V_per_m2": null}, "Ni": {"Vzz_1e21_V_per_m2": -2.52, "asymmetry": 0.74, "isotope": "61Ni", "quadrupole_coupling_size_MHz": 9.88, "highest_NQR_line_MHz": 5.37}, "B": {"Vzz_1e21_V_per_m2": 0.83, "asymmetry": 0.58, "Vzz_axis": "at 82° to its shortest bond (to B)", "isotope": "11B", "quadrupole_coupling_size_MHz": 0.811, "highest_NQR_line_MHz": 0.427}}}, "ground_state": {"method": "r²SCAN", "program": "our DFT code", "energy_above_hull_meV_per_atom": 0, "magnetic_order_without_4f_moments": "none"}, "notes_on_the_results": {"notes": ["In 10²¹ V/m², Vzz comes out as +13.0 (asymmetry 0.03) at Tb. That isn't given as a value, since the 4f electrons are frozen as a round shell, which leaves out their own gradient.", "By Löwdin's projections, B's p orbital along the axis of Vzz holds 0.88 electrons, and the two across it 0.97 each on average. These counts move charge from anions to cations, so they compare only between sites with like neighbours, and to about 0.03 electron. In our tests an imbalance of under 0.2 electron followed the gradient poorly.", "At Ni, a coarser mesh of k-points may change the gradient by up to a quarter, or by 0.04 × 10²¹ V/m² where it is small."]}, "run_times": {"this_property": ["Our DFT code, r²SCAN single point with electric field gradients, 2 runs (10 atoms): 17 s (1,536 k-points) and 51 s (3,468 k-points) on 16 vCPUs.", "Our DFT code, r²SCAN single point (10 atoms, 720 k-points): 12 s on 16 vCPUs (AMD EPYC).", "Together these used 21 vCPU-minutes."]}}